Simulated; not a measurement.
{"formula": "K2AgSb", "space_group": "Cmcm", "property": "point defect", "of": {"defect": "Ni on Ag's site"}, "method": {"name": "r²SCAN+rVV10 supercell at one k-point, searched from several starting structures in PBEsol, corrected for its size, and set against HSE06's band edges", "program": "VASP 6.6.1, with our DFT code for the band edges and the permittivity, and pydefect 0.10.1 for the correction", "known_error": "Twenty-nine levels of Ti to Cu, nearly all in tetrahedral semiconductors, were 0.2 eV from measured ones on average, but both in gaps of over 3.5 eV were 0.8 too high; formation energies were 0.5 eV off for Schottky and Frenkel pairs, nearly all in halides, and a like calculation of neutral oxygen vacancies was 0.8 eV off."}, "notes": ["Charges from +3 to −1 were calculated, in a supercell of 48 atoms whose images lie 10.4 Å apart. There, at one mean-value k-point, away from Γ, VASP relaxed 23 defect structures with PBEsol, and then, with r²SCAN+rVV10, the best at each charge that the defect held. A relaxation stops, often at its first step in the second functional, once it is predicted to gain under 4 meV more in the first or 8 meV in the second, and that gain is counted. One that runs out of steps may have up to 50 meV left. The size correction (after Kumagai and Oba) uses a static permittivity of 7.6 to 12.8 by axis.", "Where Ni has a partly filled d or f shell, its levels are less sure, since r²SCAN misplaces such a shell.", "Only the nearest neighbours are listed, so longer bonds may be left out.", "The remaining notes are on the crystal's structure and ground state.", "The gap in r²SCAN+rVV10 is typically 20 to 30% too narrow, by our tests."], "caution": "Some of these results are doubtful; see the notes after them.", "values": {"host_band_gap_eV": 1.7, "stable_charges": [1, 0, -1], "transition_levels": [{"charges": "+1/0", "above_valence_band_eV": 0.34, "below_conduction_band_eV": 1.35}, {"charges": "0/-1", "above_valence_band_eV": 1.5, "below_conduction_band_eV": 0.2}], "formation_energy_with_fermi_level_at_valence_band_top_eV": {"+1": 0.52, "0": 0.86, "-1": 2.35}, "formation_energy_with_fermi_level_in_mid_gap_eV": 0.86, "growth_for_these_energies": {"favours_the_defect": "most", "chemical_potentials_from_elements_at_0_K_eV": {"Ni": 0.0, "Ag": -0.24}, "in_equilibrium_with": ["elemental Ni", "solid K₂Sb (structure by analogy)"]}, "unpaired_electrons": {"+1": 2, "0": 1, "-1": 0}, "capture_of_a_carrier": {"charge_before": 1, "captures": "electron", "zero_phonon_line_eV": 1.35, "relaxation_energy_eV": 0.2, "mean_phonon_energy_meV": 13, "huang_rhys_factor": 15.9, "classical_barrier_to_nonradiative_capture_eV": 1.65, "emission_peak_if_radiative_eV": 1.15, "emission_width_at_300_K_eV": 0.24}}, "structure": {"cell": {"a": 10.384, "b": 8.283, "c": 6.199}, "sites": [["K", "8g", 0.1719, 0.3526, 0.25], ["Ag", "4a", 0, 0, 0], ["Sb", "4c", 0, 0.7338, 0.25]], "relaxed_in": "r²SCAN+rVV10", "starting_structure": "a measured one from the Crystallography Open Database"}, "ground_state": {"method": "r²SCAN+rVV10", "program": "our DFT code", "energy_above_hull_meV_per_atom": 0, "magnetic_order": "none"}, "notes_on_the_results": {"notes": ["Aligned by the mean electrostatic potential, HSE06's valence-band top lies 0.21 eV below r²SCAN+rVV10's, and its conduction-band bottom 0.11 eV above r²SCAN+rVV10's, whose gap is 1.38 eV with the supercell's settings. These values leave out spin–orbit coupling, which narrows the ground state's gap by 0.03 eV. Unless it is said below, a deep level stays put while those edges move, so its depth changes by that edge's shift.", "At a charge of +1, with two unpaired electrons and 72% of the atoms' spin on one Ni, it has 2 Sb at 2.47 Å and 2 Ag at 2.82 Å, where Ag had 2 Sb at 2.70 Å and 2 Ag at 3.10 Å. At a charge of 0, with one unpaired electron and 90% of the atoms' spin on one Ni, it has 2 Sb at 2.50 Å and 2 Ag at 3.01 Å, where Ag had 2 Sb at 2.70 Å and 2 Ag at 3.10 Å. At a charge of −1, it has 2 Sb at 2.51 Å and 2 Ag at 2.91 to 3.09 Å, where Ag had 2 Sb at 2.70 Å and 2 Ag at 3.10 Å.", "At a charge of +1 the defect can capture an electron from the conduction-band bottom, which frees 1.35 eV. The atoms then move, by 4.1 amu^½ Å in mass-weighted distance, and give 0.20 eV to phonons, so the emission peaks at 1.15 eV. Of that relaxation, 0.10 eV is the correction for the cell's size, mostly for the ions' polarisation beyond it. The motion and its forces are only those within the cell. By the forces that set off that motion, the phonons' mean energy is 13 meV, and so the Huang–Rhys factor is 16. That makes the band 0.12 eV wide at half its height in the cold, and 0.24 eV at 300 K. The two states' parabolas cross 1.7 eV up, which is the classical barrier to capture without light. Any error in HSE06's gap passes into these energies. Stiff modes rule the phonons' mean energy, so the Huang–Rhys factor is a lower bound. This isn't the light of a transition within Ni's own d or f shells, which wasn't calculated. In our tests in GaN, this method's emission peaks were 0.15 to 0.9 eV too low.", "With the Fermi level at the valence-band top, the formation energy is 2.14 eV at a charge of +3. By these runs that charge is never stable, and in a larger cell the defect may not keep it.", "The remaining notes are on the crystal's structure and ground state.", "The crystal's relaxation began in space group C222_1 with 8 atoms in the primitive cell, and ended within 0.03 Å of the higher symmetry of space group Cmcm."]}, "run_times": {"this_property": ["Our DFT code, r²SCAN single point, 2 runs (8 atoms): 9 s (36 k-points) and 12 s (144 k-points) on 4 vCPUs (AMD EPYC).", "Our DFT code, r²SCAN single point with band energies, 2 runs (8 atoms, 36 k-points): 9 s (bands at 32 k-points) and 15 s (bands at 67 k-points) on 4 vCPUs (AMD EPYC).", "Our DFT code, HSE06 single point with band energies (8 atoms, 64 k-points, bands at 2 k-points): 79 s on 16 vCPUs (AMD EPYC).", "Our DFT code, r²SCAN single point with band energies (8 atoms, 105 k-points, bands at 4 k-points): 13 s on 4 vCPUs (AMD EPYC).", "Our DFT code, r²SCAN DFPT Γ-point phonons, permittivity and Born charges with their ground state (8 atoms, 72 k-points, 252-point k-mesh for the density and further k-points of its own for the field's response): 79 s on 16 vCPUs (AMD EPYC).", "pydefect, finite-size charge corrections, 24 runs: 2 to 3 s each on 4 vCPUs (AMD EPYC), summing to 61 s.", "Its runs, timed or not, include those on the perfect crystal, and any on an element, but not those behind its hull of competing phases."]}}